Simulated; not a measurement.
{"series": "Ions by the loss of Cl from InCl₃₋ₙ(NMe2)ₙ, in the gas", "what_changes": "the number of Cl ligands that NMe2 replaces, n", "about": "These values are gathered from the members' own records, and the series may have further members that aren't given here. A pair of members is compared in the methods that have both. The methods disagree on it if two put it in opposite orders, each by more than any stated margin, and it's otherwise too close to tell if one is within that margin. Signs are counted likewise. A percentage is null where the mean size is within the margin. Agreement between methods doesn't show that they're right.", "quantities": [{"quantity": "the threshold at 0 K of dissociative attachment, with the electron on what is lost, in eV", "methods_and_checks": ["A threshold is the least energy that an electron has to bring for the parts at rest, with no barrier or resonance calculated, and a negative one means that the step gives out energy. Single points in PySCF, in a triple-zeta basis with diffuse functions (quadruple zeta for CCSD(T)), on ωB97X-D3(BJ) structures, with a shared spin–orbit shift and, unless the value is vertical, zero-point energy. A member may never have been made. Each ion has the lowest form that any start reached. Other isomers weren't searched for, and may lie lower. Thresholds of attachment aren't checked against measurements."], "members": [{"member": "e⁻ + InCl3 → InCl2 + Cl⁻", "ωB97M-V": 0.1, "PBE0-D3(BJ)": 0.07, "r²SCAN-D4": 0.03, "B2GP-PLYP-D3(BJ)": 0.08, "CCSD(T)": 0.15}, {"member": "e⁻ + InCl2(NMe2) → InCl(NMe2) + Cl⁻", "ωB97M-V": 0.15, "PBE0-D3(BJ)": 0.08, "r²SCAN-D4": 0.02, "B2GP-PLYP-D3(BJ)": 0.12, "CCSD(T)": 0.23}, {"member": "e⁻ + InCl(NMe2)2 → In(NMe2)2 + Cl⁻", "ωB97M-V": 0.5, "PBE0-D3(BJ)": 0.41, "r²SCAN-D4": 0.25, "B2GP-PLYP-D3(BJ)": 0.47}], "agreement": {"margin": 0.05, "all methods": {"on_each_member's_sign": {"agree": 1, "disagree": 0, "too_close_to_tell": 2}, "on_each_pair's_order": {"agree": 2, "disagree": 0, "too_close_to_tell": 1}}, "PBE0-D3(BJ) against ωB97M-V": {"on_each_member's_sign": {"agree": 3, "disagree": 0}, "on_each_pair's_order": {"agree": 2, "disagree": 0, "too_close_to_tell": 1}, "mean_difference": -0.0633, "mean_absolute_difference_as_percent_of_the_mean_size": 25.3, "mean_absolute_difference_in_changes_between_members_as_percent_of_their_mean_size": 15.0}, "r²SCAN-D4 against ωB97M-V": {"on_each_member's_sign": {"agree": 1, "disagree": 0, "too_close_to_tell": 2}, "on_each_pair's_order": {"agree": 2, "disagree": 0, "too_close_to_tell": 1}, "mean_difference": -0.15, "mean_absolute_difference_as_percent_of_the_mean_size": 60.0, "mean_absolute_difference_in_changes_between_members_as_percent_of_their_mean_size": 45.0}, "B2GP-PLYP-D3(BJ) against ωB97M-V": {"on_each_member's_sign": {"agree": 3, "disagree": 0}, "on_each_pair's_order": {"agree": 2, "disagree": 0, "too_close_to_tell": 1}, "mean_difference": -0.0267, "mean_absolute_difference_as_percent_of_the_mean_size": 10.7, "mean_absolute_difference_in_changes_between_members_as_percent_of_their_mean_size": 2.5}, "CCSD(T) against ωB97M-V": {"on_each_member's_sign": {"agree": 2, "disagree": 0}, "on_each_pair's_order": {"agree": 0, "disagree": 0, "too_close_to_tell": 1}, "mean_difference": 0.065, "mean_absolute_difference_as_percent_of_the_mean_size": 52.0, "mean_absolute_difference_in_changes_between_members_as_percent_of_their_mean_size": null}}}, {"quantity": "the threshold at 0 K of dissociative ionisation, in eV", "methods_and_checks": ["A threshold is the least energy that an electron has to bring for the parts at rest, with no barrier or resonance calculated, and a negative one means that the step gives out energy. Single points in PySCF, in a triple-zeta basis with diffuse functions (quadruple zeta for CCSD(T)), on ωB97X-D3(BJ) structures, with a shared spin–orbit shift and, unless the value is vertical, zero-point energy. A member may never have been made. Each ion has the lowest form that any start reached. Other isomers weren't searched for, and may lie lower. The check that follows covers only the members that are marked as within it. On 16 measured thresholds of dissociative ionisation (of halomethanes, three hydrides and three carbonyls), ωB97M-V is off by a mean of 0.25 eV (2.1%), which passes the limit of 3% that was set beforehand, as do its trends."], "members": [{"member": "e⁻ + InCl3 → InCl2⁺ + Cl + 2 e⁻", "ωB97M-V": 11.78, "PBE0-D3(BJ)": 11.73, "r²SCAN-D4": 11.84, "B2GP-PLYP-D3(BJ)": 11.72, "CCSD(T)": 11.8}, {"member": "e⁻ + InCl2(NMe2) → InCl(NMe2)⁺ (as loosely held pieces) + Cl + 2 e⁻", "note": "InCl(NMe2)⁺ has 1 stretched or broken In–N bond (5.54 Å), 1 stretched or broken C–H bond (1.95 Å) and 1 new N–H contact at a bonding distance (1.04 Å). Without the long bonds, its pieces are InCl (Hirshfeld charge +0.18) and C2H6N (Hirshfeld charge +0.81). So this value isn't comparable with an intact ion's.", "ωB97M-V": 9.06, "PBE0-D3(BJ)": 9.04, "r²SCAN-D4": 9.18, "B2GP-PLYP-D3(BJ)": 8.91, "CCSD(T)": 9.0}, {"member": "e⁻ + InCl(NMe2)2 → In(NMe2)2⁺ + Cl + 2 e⁻", "note": "The methods disagree on the spin of In(NMe2)2⁺: the triplet is lower in r²SCAN-D4, by up to 0.07 eV. The relaxed In(NMe2)2⁺ is taken as the singlet in every method.", "ωB97M-V": 10.46, "PBE0-D3(BJ)": 10.34, "r²SCAN-D4": 10.37, "B2GP-PLYP-D3(BJ)": 10.31}], "agreement": {"margin": 0.05, "all methods": {"on_each_member's_sign": {"agree": 3, "disagree": 0}, "on_each_pair's_order": {"agree": 3, "disagree": 0}}, "PBE0-D3(BJ) against ωB97M-V": {"on_each_member's_sign": {"agree": 3, "disagree": 0}, "on_each_pair's_order": {"agree": 3, "disagree": 0}, "mean_difference": -0.0633, "mean_absolute_difference_as_percent_of_the_mean_size": 0.6, "mean_absolute_difference_in_changes_between_members_as_percent_of_their_mean_size": 3.7}, "r²SCAN-D4 against ωB97M-V": {"on_each_member's_sign": {"agree": 3, "disagree": 0}, "on_each_pair's_order": {"agree": 3, "disagree": 0}, "mean_difference": 0.03, "mean_absolute_difference_as_percent_of_the_mean_size": 0.9, "mean_absolute_difference_in_changes_between_members_as_percent_of_their_mean_size": 7.7}, "B2GP-PLYP-D3(BJ) against ωB97M-V": {"on_each_member's_sign": {"agree": 3, "disagree": 0}, "on_each_pair's_order": {"agree": 3, "disagree": 0}, "mean_difference": -0.12, "mean_absolute_difference_as_percent_of_the_mean_size": 1.2, "mean_absolute_difference_in_changes_between_members_as_percent_of_their_mean_size": 3.3}, "CCSD(T) against ωB97M-V": {"on_each_member's_sign": {"agree": 2, "disagree": 0}, "on_each_pair's_order": {"agree": 1, "disagree": 0}, "mean_difference": -0.02, "mean_absolute_difference_as_percent_of_the_mean_size": 0.4, "mean_absolute_difference_in_changes_between_members_as_percent_of_their_mean_size": 2.9}}}, {"quantity": "the threshold at 0 K of dissociative attachment, with the electron on what remains, in eV", "methods_and_checks": ["A threshold is the least energy that an electron has to bring for the parts at rest, with no barrier or resonance calculated, and a negative one means that the step gives out energy. Single points in PySCF, in a triple-zeta basis with diffuse functions (quadruple zeta for CCSD(T)), on ωB97X-D3(BJ) structures, with a shared spin–orbit shift and, unless the value is vertical, zero-point energy. A member may never have been made. Each ion has the lowest form that any start reached. Other isomers weren't searched for, and may lie lower. Thresholds of attachment aren't checked against measurements."], "members": [{"member": "e⁻ + InCl3 → InCl2⁻ + Cl", "ωB97M-V": 0.38, "PBE0-D3(BJ)": 0.38, "r²SCAN-D4": 0.4, "B2GP-PLYP-D3(BJ)": 0.25, "CCSD(T)": 0.32}, {"member": "e⁻ + InCl2(NMe2) → InCl(NMe2)⁻ + Cl", "ωB97M-V": 1.21, "PBE0-D3(BJ)": 1.2, "r²SCAN-D4": 1.18, "B2GP-PLYP-D3(BJ)": 1.12, "CCSD(T)": 1.14}, {"member": "e⁻ + InCl(NMe2)2 → In(NMe2)2⁻ + Cl", "ωB97M-V": 2.03, "PBE0-D3(BJ)": 2.01, "r²SCAN-D4": 1.93, "B2GP-PLYP-D3(BJ)": 1.98}], "agreement": {"margin": 0.05, "all methods": {"on_each_member's_sign": {"agree": 3, "disagree": 0}, "on_each_pair's_order": {"agree": 3, "disagree": 0}}, "PBE0-D3(BJ) against ωB97M-V": {"on_each_member's_sign": {"agree": 3, "disagree": 0}, "on_each_pair's_order": {"agree": 3, "disagree": 0}, "mean_difference": -0.01, "mean_absolute_difference_as_percent_of_the_mean_size": 0.8, "mean_absolute_difference_in_changes_between_members_as_percent_of_their_mean_size": 1.2}, "r²SCAN-D4 against ωB97M-V": {"on_each_member's_sign": {"agree": 3, "disagree": 0}, "on_each_pair's_order": {"agree": 3, "disagree": 0}, "mean_difference": -0.0367, "mean_absolute_difference_as_percent_of_the_mean_size": 4.1, "mean_absolute_difference_in_changes_between_members_as_percent_of_their_mean_size": 7.3}, "B2GP-PLYP-D3(BJ) against ωB97M-V": {"on_each_member's_sign": {"agree": 3, "disagree": 0}, "on_each_pair's_order": {"agree": 3, "disagree": 0}, "mean_difference": -0.09, "mean_absolute_difference_as_percent_of_the_mean_size": 7.5, "mean_absolute_difference_in_changes_between_members_as_percent_of_their_mean_size": 4.8}, "CCSD(T) against ωB97M-V": {"on_each_member's_sign": {"agree": 2, "disagree": 0}, "on_each_pair's_order": {"agree": 1, "disagree": 0}, "mean_difference": -0.065, "mean_absolute_difference_as_percent_of_the_mean_size": 8.2, "mean_absolute_difference_in_changes_between_members_as_percent_of_their_mean_size": 1.2}}}]}